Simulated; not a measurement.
{"formula": "SrGa2P2", "space_group": "R-3m", "property": "lattice thermal conductivity", "of": {"temperature_K": 600}, "method": {"name": "the phonons' Boltzmann equation with three-phonon, four-phonon and isotope scattering, and wave-like tunnelling between branches, on forces from r²SCAN", "program": "The DFT code, phono3py 4.13 and FourPhonon 1.3, with our own scripts for the force constants", "known_error": "In our test of r²SCAN near 300 K on 44 crystals that are bonded in three dimensions, it lay typically 13% above single crystals' measured values and 50% above polycrystals', and one in ten was off by a factor of 2."}, "notes": ["The crystal is taken as perfectly ordered, and any mixing of its elements on one kind of site, as in a solid solution, would usually lower the conductivity, and greatly if their masses differ widely.", "The conductivity is a mean over directions, for the perfect lattice as it is at 0 K, whether or not that survives to this temperature.", "The force constants were fitted to the forces in 114 randomly displaced supercells, with Born charges found by perturbation theory with r²SCAN.", "The strongest bonds set the cubic forces' share, which says little of a loosely held atom.", "The carriers' medians are weighted by the heat that each mode carries, and that of the free path needn't be the product of the other two. These medians follow whichever modes still carry the heat, so more scattering can raise them.", "Branches are counted from the lowest at each wavevector.", "The phonons' mesh has 2,601 wavevectors, and a listed mode's share of the heat is that of all its equivalent wavevectors together. The modes nearest Γ also stand for the longer waves that the mesh misses, so their shares, and those of the lowest frequencies, depend on the mesh.", "Tunnelling between branches is in the conductivity, and is left out of the shares of the heat and of the medians.", "Wavevectors q are in the reciprocal axes of the conventional cell."], "caution": "The crystal's structure or ground state is in some doubt; see the notes after the results.", "values": {"conductivity_W_per_m_K": 5.1, "conductivity_by_axis_W_per_m_K": {"a": 5.3, "b": 5.3, "c": 4.6}, "isotopically_pure_conductivity_W_per_m_K": 5.1, "conductivity_in_100_nm_grains_W_per_m_K": 3.8, "conductivity_by_axis_within_one_100_nm_grain_W_per_m_K": {"a": 4.1, "b": 4.1, "c": 3.2}, "frequency_below_which_heat_is_carried_in_100_nm_grains_cm-1": {"50%": 86, "90%": 145}, "percent_of_heat_by_the_lowest_three_branches_in_100_nm_grains": 68, "lattice_thermal_diffusivity_mm2_per_s": 2.8, "isochoric_heat_capacity_MJ_per_m3_K": 1.81, "heat_carriers": {"median_free_path_nm": 23, "median_speed_km_per_s": 2.8, "median_lifetime_ps": 7.1, "percent_of_heat_capacity_that_carries_half_the_heat": 2.5}, "frequency_below_which_heat_is_carried_cm-1": {"50%": 75, "90%": 135}, "percent_of_heat_by_frequency_cm-1": {"0 to 20": 4, "20 to 40": 19, "40 to 60": 15, "60 to 80": 15, "80 to 100": 21, "100 to 120": 10, "120 to 140": 6, "140 to 160": 5, "over 160": 4}, "percent_of_heat_by_branch": {"1": 27, "2": 25, "3": 22, "4": 5, "5": 6, "6": 3, "7 to 15": 13}, "modes_that_carry_the_most_heat": [{"branch": 1, "at": "q = (1/17, 0, 0)", "equivalent_wavevectors": 6, "frequency_cm-1": 18, "speed_km_per_s": 3.4, "lifetime_ps": 63, "percent_of_heat": 2.4}, {"branch": 3, "at": "q = (1/17, 0, 0)", "equivalent_wavevectors": 6, "frequency_cm-1": 33, "speed_km_per_s": 5.8, "lifetime_ps": 20, "percent_of_heat": 2.3}, {"branch": 2, "at": "q = (1/17, 0, 1/3)", "equivalent_wavevectors": 6, "frequency_cm-1": 23, "speed_km_per_s": 3.2, "lifetime_ps": 73, "percent_of_heat": 2.1}, {"branch": 3, "at": "q = (0, 1/17, 1/3)", "equivalent_wavevectors": 6, "frequency_cm-1": 37, "speed_km_per_s": 5.0, "lifetime_ps": 28, "percent_of_heat": 2.0}, {"branch": 1, "at": "q = (1/17, 0, 1/3)", "equivalent_wavevectors": 6, "frequency_cm-1": 21, "speed_km_per_s": 2.8, "lifetime_ps": 86, "percent_of_heat": 1.9}, {"branch": 2, "at": "q = (1/17, 0, 0)", "equivalent_wavevectors": 6, "frequency_cm-1": 20, "speed_km_per_s": 3.7, "lifetime_ps": 36, "percent_of_heat": 1.7}, {"branch": 1, "at": "q = (1/17, 1/17, 1/3)", "equivalent_wavevectors": 12, "frequency_cm-1": 32, "speed_km_per_s": 3.3, "lifetime_ps": 24, "percent_of_heat": 1.2}, {"branch": 3, "at": "q = (0, 0, 1/3)", "equivalent_wavevectors": 2, "frequency_cm-1": 24, "speed_km_per_s": 5.5, "lifetime_ps": 43, "percent_of_heat": 1.1}], "heat_capacity_weighted_anharmonic_linewidth_percent_of_frequency": 2.4, "cubic_forces_at_classical_thermal_displacements_percent_of_harmonic": 26, "four_phonon_percent_of_heat_carrying_phonons_scattering": 12, "tunnelling_percent_of_conductivity": 3}, "structure": {"cell": {"a": 3.919, "c": 25.236}, "sites": [["Sr", "3a", 0, 0, 0], ["Ga", "6c", 0, 0, 0.4518], ["P", "6c", 0, 0, 0.2523]], "relaxed_in": "r²SCAN", "starting_structure": "a calculated one, made by putting other elements into a structure from the Materials Project or the Crystallography Open Database and relaxing it with the learned potential PET-OMat"}, "ground_state": {"method": "r²SCAN", "program": "dft", "energy_above_hull_meV_per_atom": 12, "magnetic_order": "none"}, "notes_on_the_results": {"notes": ["The conductivity would be 16% higher without four-phonon scattering, and 3% lower in the relaxation-time approximation.", "Our own correction for the longest sound waves, which phono3py's mesh samples poorly, gives 7% of the conductivity.", "The grains' walls are taken to scatter every phonon. The conductivity in grains includes 0.14 W/(m K) of tunnelling, which was calculated again with the walls' scattering added to the modes' widths. The values by axis within one grain include tunnelling.", "By the fitted force constants, the lowest optical mode at Γ is 88 cm⁻¹, moving the atoms mostly perpendicular to c, with 82% of its kinetic energy on Ga and 18% on P; and the lowest mode of the waves that double the cell, at q = (0, 0, 3/2), is 55 cm⁻¹, moving the atoms mostly perpendicular to c, with 43% of its kinetic energy on Sr, 40% on Ga and 17% on P. A mode can be low because its atoms are heavy, so these shares needn't show which atom is held most loosely.", "A separate calculation of its harmonic spectrum, by frozen waves, found no imaginary mode at its own wavevectors.", "The remaining notes are on the crystal's structure and ground state.", "The crystal lies 12 meV per atom above another structure of this formula, one built by analogy with a form of SrGa₂As₂, in space group P2/m.", "In r²SCAN, a gap as narrow as this crystal's is often half the real one, or less."]}, "run_times": {"this_property": ["Drawing of randomly displaced supercells: 1 s on 4 vCPUs (AMD EPYC).", "r²SCAN single point, 114 runs: from 8 s (20 atoms, 15 k-points) to 25 s (30 atoms, 12 k-points) on 4 vCPUs (AMD EPYC), summing to 30 min.", "r²SCAN single point, 4 runs (30 atoms): from 11 s (24 k-points) to 17 s (36 k-points) on 16 vCPUs (AMD EPYC), summing to 55 s.", "r²SCAN DFPT permittivity and Born charges with their ground state (5 atoms, 432 k-points, further k-points of its own for the field's response): 22 s on 16 vCPUs (AMD EPYC).", "phono3py and FourPhonon, phonon Boltzmann transport with three-phonon scattering and randomly sampled four-phonon processes, after a fit of force constants to given forces (5 atoms, 2,601 three-phonon q-points): 2.9 min on 16 vCPUs (AMD EPYC).", "Together these used 3.1 vCPU-hours."]}}